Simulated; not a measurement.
{"formula": "CdAl2Cl8", "space_group": "Pc", "property": "orbital make-up of the electronic states", "method": {"name": "r²SCAN+rVV10, with Löwdin's projections of the states", "program": "our DFT code", "known_error": "In our tests on 61 crystals, our DFT code and VASP agreed within 0.05 eV on a centre and 1 point on a share nine times in ten, but another choice of orbitals often changes a share by 10 to 60% of itself, and typically moves a centre by 0.1 eV, or by 0.3 for an early metal's d and 0.7 for a metal's p."}, "notes": ["Our DFT code projects the states on free atoms' orbitals, made orthogonal by Löwdin's method, and our own script averages over energy, so counts and shares are approximate.", "A shell's centre is the mean energy of the middle 80% of its filled states, over all its element's atoms, and its marks are the means around their 10% and 90% points. Its count includes its share of the bonds, so a formally empty shell has one too.", "In our tests against measurement (in arXiv:1505.05245 and arXiv:2007.11150), r²SCAN put the d states of Zn and Cd 1.6 to 3.2 eV too high.", "Energies are from the valence-band top, and states are counted down to −17 eV. A shell may have gaps between its marks, so its centre is a mean and needn't be a level. Weight in a distant band can pull a mark far out, and the centre too.", "The shares of the highest filled and the lowest empty state are means over any states that are degenerate with them. Those within 0.3 eV can differ, since a flatter band nearby can outweigh that state.", "The remaining notes are on the crystal's structure and ground state.", "The gap of a halide in r²SCAN+rVV10 is typically 25 to 35% too narrow, by our tests."], "caution": "Some of these results are doubtful; see the notes after them.", "structure": {"cell": {"a": 7.032, "b": 6.434, "c": 12.78, "beta": 92.75}, "sites": [["Cd", "2a", 0, 0.2508, 0], ["Al", "2a", 0.1494, 0.0667, 0.2403], ["Al", "2a", 0.5613, 0.4372, 0.0439], ["Cl", "2a", 0.0518, 0.3788, 0.2009], ["Cl", "2a", 0.1627, 0.0757, 0.5854], ["Cl", "2a", 0.302, 0.4468, 0.9431], ["Cl", "2a", 0.4072, 0.0594, 0.3279], ["Cl", "2a", 0.535, 0.4148, 0.6877], ["Cl", "2a", 0.6577, 0.1177, 0.0602], ["Cl", "2a", 0.7841, 0.4231, 0.4533], ["Cl", "2a", 0.9182, 0.0881, 0.8164]], "relaxed_in": "r²SCAN+rVV10", "starting_structure": "a calculated one from the Materials Project"}, "values": {"filled_shells": {"Cd 4d": {"electrons_per_atom": 10.0, "centre_eV": -6.85, "lower_mark_eV": -7.0, "upper_mark_eV": -6.3}, "Al 3p": {"electrons_per_atom": 1.5, "centre_eV": null, "lower_mark_eV": null, "upper_mark_eV": -1.7}, "Cl 3p": {"electrons_per_atom": 5.5, "centre_eV": -1.6, "lower_mark_eV": -3.6, "upper_mark_eV": -0.2}}, "shares_within_0.3_eV_of_the_valence_band_top_percent": {"Cl 3p": 98, "Al 3p": 1, "the rest": 1}, "shares_within_0.3_eV_of_the_conduction_band_bottom_percent": {"Cl 3p": 21, "Al 3p": 3, "the rest": 76}, "shares_of_the_highest_filled_state_percent": {"Cl 3p": 98, "Al 3p": 1, "the rest": 1}, "shares_of_the_lowest_empty_state_percent": {"Cl 3p": 18, "Al 3p": 2, "the rest": 80}}, "ground_state": {"method": "r²SCAN+rVV10", "program": "our DFT code", "energy_above_hull_meV_per_atom": 20, "magnetic_order": "none"}, "notes_on_the_results": {"notes": ["Part of Al 3p lies far down, among the s bands, which pull its lower mark down to −14.2 eV, and can pull its centre too, which comes out at −7.42 eV, so neither is given as a value.", "The rest of the states lies in shells that aren't named, such as most elements' outer s, or in no orbital, as between the atoms. At the conduction-band bottom it is so large that the named shells are a poor description. Most metals' empty p shells aren't projected on, so their neighbours' counts and shares take in part of that weight."]}, "run_times": {"this_property": ["Our DFT code, r²SCAN+rVV10 single point with density of states (22 atoms, 48 k-points, 360-point k-mesh for the density of states): 2.0 min on 16 vCPUs (AMD EPYC)."]}}